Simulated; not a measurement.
{"formula": "SiTe2", "space_group": "P2_1/c", "property": "band gap under pressure", "method": {"name": "r²SCAN+rVV10, from cells of slightly less and more volume with the shape and atoms relaxed, at 0 K", "program": "dft", "known_error": "In our tests of r²SCAN on nine mostly stiff crystals without moments, the gap's dE/d ln V was on average 1.0 eV from the measured one and its dE/dP 7 meV per GPa, though a soft crystal's error per GPa can be many times that."}, "notes": ["Its molecules, chains or layers are only weakly bound to one another, so the modulus, and any slope per GPa, is rough.", "The slopes leave out spin–orbit coupling, which can change them.", "The remaining notes are on the crystal's structure and ground state.", "Without spin–orbit coupling, a narrow gap in r²SCAN+rVV10 of a compound of Sb, Te, Hg or Tl can be too wide as well as too narrow.", "With spin–orbit coupling a gap in r²SCAN+rVV10 is usually too narrow, so it needn't be nearer the real one than the gap without."], "caution": "The crystal's structure or ground state is in some doubt; see the notes after the results.", "values": {"gap_slope_with_pressure_meV_per_GPa": -241, "gap_slope_with_log_volume_eV": 3.35, "least_direct_gap_slope_with_log_volume_eV": 1.44, "hydrostatic_bulk_modulus_GPa": 13.9}, "structure": {"cell": {"a": 6.59, "b": 18.737, "c": 6.62, "beta": 95.35}, "sites": [["Si", "4e", 0.1208, 0.0651, 0.1188], ["Si", "4e", 0.3571, 0.1964, 0.3582], ["Te", "4e", 0.0121, 0.0499, 0.7449], ["Te", "4e", 0.017, 0.6816, 0.2551], ["Te", "4e", 0.4818, 0.1867, 0.7288], ["Te", "4e", 0.4954, 0.0794, 0.2362]], "relaxed_in": "r²SCAN+rVV10", "starting_structure": "a guess, made by putting other elements into another crystal's structure, and relaxing or resizing it with learned potentials"}, "ground_state": {"method": "r²SCAN+rVV10", "program": "dft", "energy_above_hull_meV_per_atom": 9, "band_gap_eV": 1.02, "band_gap_with_spin_orbit_eV": 0.87, "magnetic_order": "none"}, "notes_on_the_results": {"notes": ["With 2% less and more volume (steps of 0.02 in ln V), and the shape and atoms relaxed, the pressure changes by +0.30 and −0.26 GPa, which is a bulk modulus of 13.9 GPa. Each 1% of volume changes a by 0.39%, b by 0.38% and c by 0.24%, and the angles too.", "The r²SCAN+rVV10 gap changes by −67 meV when squeezed and by +67 meV when stretched, so dE/d ln V is 3.35 eV and dE/dP is −241.0 meV per GPa.", "The least direct gap changes by −29 meV when squeezed and by +29 meV when stretched, so its dE/d ln V is 1.44 eV and its dE/dP is −103.7 meV per GPa.", "The remaining notes are on the crystal's structure and ground state.", "The crystal lies 9 meV per atom above another structure of this formula, one built by analogy with a form of SiS₂, in space group P2_1/c too, whose strongest bonds, judged by their lengths, form a three-dimensional network.", "The ground state's band edges weren't searched for again with spin–orbit coupling, so its gap with that may be too wide."]}, "run_times": {"this_property": ["r²SCAN+rVV10 relaxation in a fixed cell, 9 runs (24 atoms, 60 k-points): from 37 s (1 step) to 1.9 min (5 steps) on 16 vCPUs (Intel Xeon), summing to 10 min.", "r²SCAN+rVV10 single point with band energies, 3 runs (24 atoms, bands at 48 k-points): from 24 s (12 k-points) to 42 s (30 k-points) on 16 vCPUs (Intel Xeon), summing to 1.7 min.", "Together these used 3.2 vCPU-hours."]}}